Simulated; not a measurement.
{"formula": "NaPH", "space_group": "P1", "property": "orbital make-up of the electronic states", "method": {"name": "r²SCAN, with Löwdin's projections of the states", "program": "our DFT code", "known_error": "In our tests on 61 crystals, our DFT code and VASP agreed within 0.05 eV on a centre and 1 point on a share nine times in ten, but another choice of orbitals often changes a share by 10 to 60% of itself, and typically moves a centre by 0.1 eV, or by 0.3 for an early metal's d and 0.7 for a metal's p."}, "notes": ["Our DFT code projects the states on free atoms' orbitals, made orthogonal by Löwdin's method, and our own script averages over energy, so counts and shares are approximate.", "A shell's centre is the mean energy of the middle 80% of its filled states, over all its element's atoms, and its marks are the means around their 10% and 90% points. Its count includes its share of the bonds, so a formally empty shell has one too.", "Energies are from the valence-band top, and states are counted down to −12 eV, or −17 for P 3p. A shell may have gaps between its marks, so its centre is a mean and needn't be a level. Weight in a distant band can pull a mark far out, and the centre too.", "The shares of the highest filled and the lowest empty state are means over any states that are degenerate with them. Those within 0.3 eV can differ, since a flatter band nearby can outweigh that state.", "The remaining notes are on the crystal's structure and ground state.", "The gap in r²SCAN is typically 20 to 30% too narrow, by our tests."], "caution": "Some of these results are doubtful; see the notes after them.", "values": {"filled_shells": {"P 3p": {"electrons_per_atom": 3.9, "centre_eV": -2.26, "lower_mark_eV": -5.9, "upper_mark_eV": -0.2}, "H 1s": {"electrons_per_atom": 1.0, "centre_eV": -6.32, "lower_mark_eV": -11.0, "upper_mark_eV": -1.5}}, "shares_within_0.3_eV_of_the_valence_band_top_percent": {"P 3p": 84, "H 1s": 6, "the rest": 9}, "shares_within_0.3_eV_of_the_conduction_band_bottom_percent": {"P 3p": 24, "H 1s": 5, "the rest": 71}, "shares_of_the_highest_filled_state_percent": {"P 3p": 84, "H 1s": 8, "the rest": 8}, "shares_of_the_lowest_empty_state_percent": {"P 3p": 21, "H 1s": 4, "the rest": 75}}, "structure": {"cell": {"a": 4.631, "b": 5.4, "c": 5.714, "alpha": 68.25, "beta": 66.81, "gamma": 66.01}, "sites": [["Na", "1a", 0, 0, 0], ["Na", "1a", 0.4212, 0.5416, 0.5888], ["P", "1a", 0.6328, 0.5541, 0.0361], ["P", "1a", 0.6988, 0.9108, 0.6957], ["H", "1a", 0.3245, 0.5259, 0.0554], ["H", "1a", 0.8571, 0.7818, 0.4778]], "relaxed_in": "r²SCAN", "starting_structure": "a calculated one from the Open Quantum Materials Database"}, "ground_state": {"method": "r²SCAN", "program": "our DFT code", "energy_above_hull_meV_per_atom": 42, "magnetic_order": "none"}, "notes_on_the_results": {"notes": ["The rest of the states lies in shells that aren't named, such as most elements' outer s, or in no orbital, as between the atoms. At the conduction-band bottom it is so large that the named shells are a poor description. Most metals' empty p shells aren't projected on, so their neighbours' counts and shares take in part of that weight."]}, "run_times": {"this_property": ["Our DFT code, r²SCAN single point with density of states (6 atoms, 180 k-points, 1,848-point k-mesh for the density of states): 33 s on 16 vCPUs (Intel Xeon)."]}}